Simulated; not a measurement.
{"formula": "Mg2Te2O7", "space_group": "Cm", "property": "lattice thermal conductivity", "of": {"temperature_K": 300}, "method": {"name": "the phonons' Boltzmann equation with three-phonon, four-phonon and isotope scattering, and wave-like tunnelling between branches, on forces from r²SCAN", "program": "The DFT code, phono3py 4.13 and FourPhonon 1.3, with our own scripts for the force constants", "known_error": "In our test of r²SCAN near 300 K on 44 crystals that are bonded in three dimensions, it lay typically 13% above single crystals' measured values and 50% above polycrystals', and one in ten was off by a factor of 2."}, "notes": ["The crystal is taken as perfectly ordered, and any mixing of its elements on one kind of site, as in a solid solution, would usually lower the conductivity, and greatly if their masses differ widely.", "The conductivity is a mean over directions, for the perfect lattice as it is at 0 K, whether or not that survives to this temperature.", "The force constants were fitted to the forces in 142 randomly displaced supercells, with Born charges found by perturbation theory with r²SCAN.", "The strongest bonds set the cubic forces' share, which says little of a loosely held atom.", "The carriers' medians are weighted by the heat that each mode carries, and that of the free path needn't be the product of the other two. These medians follow whichever modes still carry the heat, so more scattering can raise them.", "Branches are counted from the lowest at each wavevector.", "The phonons' mesh has 882 wavevectors, and a listed mode's share of the heat is that of all its equivalent wavevectors together. The modes nearest Γ also stand for the longer waves that the mesh misses, so their shares, and those of the lowest frequencies, depend on the mesh.", "Tunnelling between branches is in the conductivity, and is left out of the shares of the heat and of the medians.", "An element's sites are numbered in the order in which the structure lists them.", "Wavevectors q are in the reciprocal axes of the conventional cell.", "The values leave out spin–orbit coupling.", "The remaining notes are on the crystal's structure and ground state.", "The gap in r²SCAN is typically 20 to 30% too narrow, by our tests."], "values": {"conductivity_W_per_m_K": 3.5, "conductivity_by_axis_W_per_m_K": {"a": 4.5, "b": 3.2, "c": 3.0}, "principal_conductivities_W_per_m_K": [2.8, 3.2, 4.6], "isotopically_pure_conductivity_W_per_m_K": 3.5, "conductivity_in_100_nm_grains_W_per_m_K": 2.7, "conductivity_by_axis_within_one_100_nm_grain_W_per_m_K": {"a": 3.5, "b": 2.5, "c": 2.3}, "frequency_below_which_heat_is_carried_in_100_nm_grains_cm-1": {"50%": 70, "90%": 308}, "percent_of_heat_by_the_lowest_three_branches_in_100_nm_grains": 66, "lattice_thermal_diffusivity_mm2_per_s": 1.5, "isochoric_heat_capacity_MJ_per_m3_K": 2.33, "heat_carriers": {"median_free_path_nm": 16, "median_speed_km_per_s": 2.7, "median_lifetime_ps": 5.6, "percent_of_heat_capacity_that_carries_half_the_heat": 1.1}, "frequency_below_which_heat_is_carried_cm-1": {"50%": 56, "90%": 267}, "percent_of_heat_by_frequency_cm-1": {"0 to 50": 41, "50 to 100": 33, "100 to 150": 9, "150 to 200": 3, "200 to 250": 4, "250 to 300": 3, "300 to 350": 2, "350 to 400": 2, "over 400": 4}, "percent_of_heat_by_branch": {"1": 21, "2": 30, "3": 23, "4": 4, "5": 3, "6": 2, "7 to 33": 18}, "modes_that_carry_the_most_heat": [{"branch": 3, "at": "q = (1/7, 0, 0)", "equivalent_wavevectors": 2, "frequency_cm-1": 47, "speed_km_per_s": 6.3, "lifetime_ps": 18, "percent_of_heat": 3.0}, {"branch": 3, "at": "q = (0, 1/7, 0)", "equivalent_wavevectors": 2, "frequency_cm-1": 29, "speed_km_per_s": 4.8, "lifetime_ps": 38, "percent_of_heat": 2.9}, {"branch": 3, "at": "q = (0, 0, 1/9)", "equivalent_wavevectors": 2, "frequency_cm-1": 38, "speed_km_per_s": 5.2, "lifetime_ps": 23, "percent_of_heat": 2.5}, {"branch": 2, "at": "q = (0, 0, 1/9)", "equivalent_wavevectors": 2, "frequency_cm-1": 22, "speed_km_per_s": 3.0, "lifetime_ps": 57, "percent_of_heat": 2.2}, {"branch": 2, "at": "q = (0, 1/7, 1/9)", "equivalent_wavevectors": 4, "frequency_cm-1": 28, "speed_km_per_s": 3.0, "lifetime_ps": 35, "percent_of_heat": 2.0}, {"branch": 1, "at": "q = (0, 0, 1/9)", "equivalent_wavevectors": 2, "frequency_cm-1": 5, "speed_km_per_s": 4.6, "lifetime_ps": 19, "percent_of_heat": 1.7}, {"branch": 2, "at": "q = (0, 1/7, 0)", "equivalent_wavevectors": 2, "frequency_cm-1": 18, "speed_km_per_s": 3.0, "lifetime_ps": 57, "percent_of_heat": 1.6}, {"branch": 3, "at": "q = (1/7, 1/7, 0)", "equivalent_wavevectors": 4, "frequency_cm-1": 51, "speed_km_per_s": 5.3, "lifetime_ps": 8.5, "percent_of_heat": 1.6}], "heat_capacity_weighted_anharmonic_linewidth_percent_of_frequency": 2.8, "cubic_forces_at_classical_thermal_displacements_percent_of_harmonic": 14, "four_phonon_percent_of_heat_carrying_phonons_scattering": 12, "tunnelling_percent_of_conductivity": 11}, "structure": {"cell": {"a": 6.773, "b": 8.132, "c": 5.298, "beta": 96.07}, "sites": [["Mg", "4b", 0, 0.1984, 0], ["Te", "2a", 0.2654, 0, 0.567], ["Te", "2a", 0.7218, 0, 0.371], ["O", "2a", 0.0524, 0, 0.3054], ["O", "2a", 0.0801, 0, 0.8094], ["O", "2a", 0.4293, 0, 0.2801], ["O", "4b", 0.2349, 0.3285, 0.1356], ["O", "4b", 0.386, 0.1922, 0.6793]], "relaxed_in": "r²SCAN", "starting_structure": "a calculated one from the Alexandria database"}, "ground_state": {"method": "r²SCAN", "program": "dft", "energy_above_hull_meV_per_atom": 59, "magnetic_order": "none"}, "notes_on_the_results": {"notes": ["The direction of the lowest principal value lies 14° from the normal to a and b.", "The conductivity would be 15% higher without four-phonon scattering, and 2% lower in the relaxation-time approximation.", "Our own correction for the longest sound waves, which phono3py's mesh samples poorly, gives 12% of the conductivity.", "The grains' walls are taken to scatter every phonon. The conductivity in grains includes 0.39 W/(m K) of tunnelling, which was calculated again with the walls' scattering added to the modes' widths. The values by axis within one grain include tunnelling.", "Tunnelling isn't calculated again for the mean values without four-phonon scattering and with one isotope of each element, but is held at 0.38 W/(m K).", "By the fitted force constants, the lowest optical mode at Γ is 74 cm⁻¹, with 71% of its kinetic energy on O (26% on O5 and 25% on O3) and 22% on Mg; and the lowest mode of the waves that double the cell, at q = (0, 0, 1/2), is 50 cm⁻¹, moving the atoms mostly along b, with 48% of its kinetic energy on Te (48% on Te1), 38% on O (20% on O5) and 14% on Mg. A mode can be low because its atoms are heavy, so these shares needn't show which atom is held most loosely.", "A separate calculation of its harmonic spectrum, by frozen waves, found no imaginary mode at its own wavevectors."]}, "run_times": {"this_property": ["Drawing of randomly displaced supercells: 1 s on 4 vCPUs (AMD EPYC).", "r²SCAN single point, 46 runs: from 4 s (55 atoms, 2×2×2 k-mesh) to 23 s (44 atoms, 12 k-points) on 16 vCPUs, summing to 7.3 min.", "r²SCAN single point, 100 runs: from 6 s (44 atoms, 4 k-points) to 33 s (55 atoms, 6 k-points) on 4 vCPUs, summing to 24 min.", "r²SCAN DFPT permittivity and Born charges with their ground state (11 atoms, 75 k-points, further k-points of its own for the field's response): 13 s on 16 vCPUs (Intel Xeon).", "phono3py and FourPhonon, phonon Boltzmann transport with three-phonon scattering and randomly sampled four-phonon processes, after a fit of force constants to given forces (11 atoms, 882 three-phonon q-points): 7.9 min on 16 vCPUs (AMD EPYC).", "Together these used 5.7 vCPU-hours."]}}